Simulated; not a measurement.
{"formula": "BaMg2PtGa", "space_group": "P4/mmm", "property": "Bader charges", "method": {"name": "r²SCAN, with Bader's analysis of the density", "program": "our DFT code", "known_error": "In our tests on over 100 crystals, our DFT code's and VASP's mean charges of an element differed by 0.01 e in the median, and by about 0.3 e at most, in perchlorates, where our DFT code's match a calculation with all the electrons."}, "notes": ["A Bader charge is not an oxidation state: in a salt it's usually smaller, and in an alloy it also counts how the atoms share the space.", "Our own script averages the atoms' charges, and gives any maximum of the density on a bond between two like atoms of a non-metal or metalloid to those atoms.", "Electrons between the atoms, as in an electride, count as an atom's unless the density has a maximum there.", "The values leave out spin–orbit coupling.", "The remaining notes are on the crystal's structure and ground state.", "r²SCAN can give a metal moments that are too large, or that the real one lacks, and can choose the wrong order."], "structure": {"cell": {"a": 5.115, "c": 4.88}, "sites": [["Ba", "1a", 0, 0, 0], ["Mg", "2e", 0, 0.5, 0.5], ["Pt", "1d", 0.5, 0.5, 0.5], ["Ga", "1c", 0.5, 0.5, 0]], "relaxed_in": "r²SCAN", "starting_structure": "a calculated one from the Alexandria database"}, "values": {"mean_charges_e": {"Ba": 0.95, "Mg": 1.3, "Pt": -3.44, "Ga": -0.1}, "mean_basin_volumes_Å3": {"Ba": 32.0, "Mg": 10.6, "Pt": 49.1, "Ga": 25.4}}, "ground_state": {"method": "r²SCAN", "program": "our DFT code", "energy_above_hull_meV_per_atom": 83, "magnetic_order": "ferromagnetic"}, "run_times": {"this_property": ["Our DFT code, r²SCAN single point with Bader charges (5 atoms, 686 k-points, spin-polarised): 1.7 min on 4 vCPUs (Intel Xeon)."]}}